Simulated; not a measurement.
{"material": "amorphous In₇₉Ge₂₁ oxide", "family": "amorphous oxide semiconductors", "design": {"base": "In", "second": "Ge", "second_percent": 21, "third": null, "third_percent": 0, "fourth": null, "fourth_percent": 0}, "nominal_atomic_percent": {"Ge": 8.06, "In": 30.33, "O": 61.61}, "method": "One cell of this glass, which learned potentials quenched from the melt and DFT then relaxed. One cell's values scatter about the glass's. Springs kept the hot anions from pairing. So fast a quench leaves more disorder than a real glass has, and the composition may really crystallise or unmix. VASP then calculated the cells in r²SCAN+rVV10 at one k-point, without spin. A cell counts as relaxed if no force is over 0.15 eV/Å. A learned potential proposes how the ions follow a strain or a field, and directions in which it slides are pinned. That can leave one cell's modulus a fifth too high. The moduli are Voigt's averages, an upper bound. Neighbours are counted within 1.32 times the cation's usual distance to its three nearest anions, and their means are over the cations. The mean bond length averages each kind of bond's median. The formation energy is from the elements' crystals and molecules, whose runs had their own cutoff and k-meshes, with no correction. The electrons' responses are plain r²SCAN's. ε∞ is from our DFT code, by perturbation theory on a 3×3×3 mesh, with the cells as VASP had relaxed them. The ions' part of κ is VASP's, with Born charges from a finite field at one k-point. The spectrum is VASP's, of independent electrons on a 3×3×3 mesh, with the empty bands raised by HSE06's shift. Tauc's line is fitted where α is 30,000 to 200,000 per cm, and no gap is given where it ends well below the cells' lowest transitions. The index is at 633 nm, from our DFT code's ε∞, with that spectrum's dispersion.", "check_against_measurements": {"summary": "Against measurements on dense films and bulk glasses of oxides and oxynitrides, this method's mean error, and its root-mean-square error in a change, were: density 1% low and 5% (45 cases); Young's modulus 18% low and 21% (29 cases); index 1% high and 3% (34 cases); dielectric constant κ 3% low and 37% (76 cases); Tauc gap 13% low and 23% (31 cases, and 1 with no value). Over amorphous materials of all sorts, they were 1% high and 2% for 50 bond lengths, and 1% high and 13% for 53 coordination numbers. No formation energy or thermal conductivity was compared. Those cases had ε∞ from VASP's finite field at one k-point, so the index and κ with our DFT code's ε∞ haven't been compared with measurements.", "properties": {"density": {"bar": "met", "least_change_taken_as_resolved": "12%"}, "Young's modulus": {"bar": "missed, with an error in a change of 21% (23% among films), against a bar of 11% and 64% for predicting no change", "least_change_taken_as_resolved": "26%"}, "refractive index": {"bar": "missed, with an error in a change of 4.1% among films, against a bar of 3.5% and 19% for predicting no change", "least_change_taken_as_resolved": "7%"}, "dielectric constant κ": {"bar": "missed, with an error in a change of 37% (45% among films), against a bar of 15% and 90% for predicting no change", "least_change_taken_as_resolved": "57%"}, "mean bond length": {"bar": "missed, with an error in a change of 2.7% among films, against a bar of 2% and 22% for predicting no change", "least_change_taken_as_resolved": "4%"}, "mean coordination number": {"bar": "missed, with an error in a change of 13% (15% among films), against a bar of 10% and 69% for predicting no change", "least_change_taken_as_resolved": "17%"}}}, "atoms_in_the_cell": {"Ge": 8, "In": 30, "O": 61}, "density_g_per_cm3": 6.231, "youngs_modulus_gpa": 90.682, "mean_coordination": 5.263, "mean_bond_length_angstrom": 2.09, "formation_energy_ev_per_atom": -1.757, "static_dielectric_constant": 13.164, "refractive_index": 2.087, "bulk_modulus_gpa": 88.475, "shear_modulus_gpa": 34.112, "electronic_dielectric_constant": 4.123, "hse06_gap_between_levels_at_gamma_ev": 2.332, "failures": [], "structure_from_the_learned_potential": {"cubic_cell_side_angstrom": 11.045, "positions_angstrom": {"Ge": [[6.976, 6.743, 0.142], [6.617, 7.722, 5.466], [10.671, 3.175, 2.528], [2.268, 9.487, 6.464], [1.828, 6.494, 2.613], [1.036, 0.213, 10.133], [6.481, 0.149, 9.324], [5.246, 2.148, 0.56]], "In": [[0.386, 8.562, 0.138], [9.431, 10.387, 8.307], [7.126, 1.802, 3.382], [7.409, 6.329, 7.969], [10.793, 4.55, 7.505], [10.282, 7.551, 5.98], [1.599, 4.71, 5.04], [8.293, 3.778, 0.894], [4.914, 10.489, 4.644], [6.03, 5.253, 2.852], [3.737, 5.484, 0.042], [3.931, 6.917, 5.398], [8.469, 2.781, 8.618], [0.833, 3.284, 10.424], [5.337, 3.225, 8.474], [2.778, 3.188, 2.344], [8.614, 4.812, 4.75], [2.233, 2.217, 7.492], [1.615, 1.017, 4.383], [4.649, 3.327, 5.081], [10.025, 6.03, 10.076], [9.904, 1.989, 5.727], [4.701, 8.424, 9.137], [9.156, 0.613, 0.758], [2.114, 6.374, 8.328], [8.676, 10.279, 4.887], [3.45, 10.377, 1.423], [9.383, 7.108, 2.488], [6.412, 9.653, 1.314], [0.267, 9.662, 3.235]], "O": [[10.699, 0.332, 4.578], [10.477, 4.128, 1.031], [6.719, 9.411, 5.061], [2.402, 3.999, 0.474], [5.76, 0.612, 10.899], [8.219, 2.191, 10.63], [1.284, 4.804, 2.923], [5.538, 10.133, 8.35], [7.342, 7.802, 1.501], [4.225, 4.418, 3.22], [4.931, 9.852, 2.719], [9.517, 8.749, 3.85], [3.003, 6.838, 1.421], [9.103, 2.256, 2.266], [8.142, 5.288, 2.565], [7.636, 0.025, 2.167], [8.04, 10.513, 9.879], [9.071, 3.784, 6.601], [2.699, 8.507, 7.895], [3.734, 9.055, 5.517], [1.696, 4.177, 8.614], [6.68, 7.482, 9.618], [0.827, 8.956, 5.646], [10.475, 10.111, 1.319], [2.215, 6.783, 4.288], [1.965, 10.091, 0.037], [5.662, 7.354, 6.927], [10.139, 6.216, 4.359], [9.117, 9.217, 6.691], [10.296, 3.532, 4.205], [9.52, 6.461, 8.042], [6.728, 3.842, 4.432], [0.741, 3.007, 6.305], [4.773, 9.152, 0.094], [2.288, 0.234, 6.36], [4.844, 3.393, 10.442], [9.732, 1.293, 7.741], [10.981, 1.387, 10.833], [0.566, 7.701, 2.238], [3.51, 5.031, 6.069], [2.644, 2.77, 4.487], [0.961, 2.046, 2.46], [8.048, 5.435, 10.68], [3.852, 1.531, 1.443], [9.671, 7.462, 0.425], [0.109, 9.961, 9.352], [7.99, 6.701, 5.837], [5.651, 5.804, 0.836], [10.121, 4.0, 9.398], [4.194, 2.514, 7.009], [0.838, 6.088, 6.624], [6.367, 2.935, 1.688], [6.692, 1.59, 8.354], [5.247, 1.398, 4.321], [5.676, 6.923, 4.196], [2.186, 10.468, 3.177], [2.07, 1.395, 9.367], [6.974, 4.359, 8.236], [3.961, 6.422, 9.268], [0.919, 6.845, 9.987], [8.077, 1.148, 5.107]]}}, "structure_relaxed_by_dft": {"cubic_cell_side_angstrom": 11.005, "positions_angstrom": {"Ge": [[6.969, 6.749, 0.148], [6.602, 7.72, 5.455], [10.654, 3.226, 2.514], [2.243, 9.448, 6.441], [1.829, 6.455, 2.573], [1.048, 0.186, 10.08], [6.445, 0.139, 9.291], [5.222, 2.136, 0.559]], "In": [[0.389, 8.518, 0.134], [9.381, 10.333, 8.274], [7.106, 1.83, 3.383], [7.394, 6.316, 7.954], [10.746, 4.54, 7.478], [10.229, 7.523, 5.962], [1.561, 4.703, 5.015], [8.247, 3.77, 0.882], [4.868, 10.486, 4.634], [6.008, 5.265, 2.845], [3.754, 5.434, 0.024], [3.914, 6.898, 5.395], [8.429, 2.763, 8.597], [0.84, 3.25, 10.377], [5.299, 3.245, 8.413], [2.776, 3.166, 2.328], [8.588, 4.8, 4.737], [2.232, 2.203, 7.46], [1.585, 1.03, 4.353], [4.621, 3.339, 5.056], [10.011, 5.976, 10.065], [9.864, 1.976, 5.725], [4.678, 8.382, 9.103], [9.15, 0.615, 0.791], [2.125, 6.329, 8.292], [8.621, 10.263, 4.816], [3.443, 10.302, 1.422], [9.354, 7.08, 2.477], [6.412, 9.64, 1.318], [0.277, 9.589, 3.258]], "O": [[10.636, 0.328, 4.551], [10.436, 4.157, 0.997], [6.678, 9.412, 5.059], [2.391, 3.983, 0.467], [5.759, 0.594, 10.893], [8.192, 2.161, 10.607], [1.252, 4.767, 2.881], [5.458, 10.113, 8.323], [7.32, 7.78, 1.539], [4.19, 4.437, 3.196], [4.93, 9.82, 2.723], [9.464, 8.688, 3.85], [2.992, 6.816, 1.369], [9.077, 2.289, 2.268], [8.127, 5.269, 2.56], [7.646, 0.021, 2.23], [7.999, 10.448, 9.853], [9.018, 3.772, 6.586], [2.678, 8.458, 7.865], [3.703, 9.026, 5.481], [1.71, 4.145, 8.585], [6.675, 7.493, 9.583], [0.814, 8.911, 5.592], [10.456, 10.067, 1.337], [2.223, 6.728, 4.251], [1.975, 10.019, 0.023], [5.646, 7.336, 6.917], [10.144, 6.175, 4.349], [9.064, 9.195, 6.639], [10.278, 3.524, 4.208], [9.504, 6.45, 8.025], [6.69, 3.855, 4.43], [0.727, 2.984, 6.291], [4.773, 9.098, 0.1], [2.251, 0.235, 6.339], [4.827, 3.384, 10.395], [9.705, 1.281, 7.735], [10.95, 1.361, 10.783], [0.565, 7.665, 2.221], [3.493, 5.013, 6.076], [2.621, 2.778, 4.472], [0.948, 2.046, 2.428], [8.015, 5.421, 10.626], [3.824, 1.508, 1.433], [9.62, 7.441, 0.412], [0.109, 9.897, 9.3], [7.97, 6.68, 5.813], [5.646, 5.792, 0.831], [10.087, 3.959, 9.359], [4.188, 2.472, 6.959], [0.844, 6.074, 6.601], [6.331, 2.942, 1.689], [6.648, 1.594, 8.333], [5.215, 1.426, 4.281], [5.655, 6.912, 4.187], [2.188, 10.428, 3.175], [2.1, 1.361, 9.328], [6.949, 4.353, 8.224], [3.981, 6.367, 9.208], [0.935, 6.8, 9.955], [8.025, 1.169, 5.118]]}}, "run_times": ["r²SCAN response to a field in our DFT code, 4 runs (99 atoms): 28 to 30 s each on one H100."]}